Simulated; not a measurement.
{"formula": "La10Bi3Te3", "space_group": "P-62m", "property": "relaxed structure and formation energy", "method": {"name": "r²SCAN+rVV10", "program": "our DFT code"}, "notes": ["A learned potential took the relaxation's first steps, and DFT finished it. No distortion of lower symmetry was looked for, except any that an order of spins or orbitals brings, so the crystal may be unstable against one.", "The values with spin–orbit coupling rest on a further run, with no atom moved. All the others leave it out. In our tests on six compounds, our DFT code and VASP differed by 0.01 eV per atom on average in the coupling's effect on the formation energy.", "The hull is built from a list of measured and predicted phases of these elements, in the same method. Most of those were relaxed by a learned potential and then loosely by DFT, which in a few left the potential's cell as it was.", "Without spin–orbit coupling, which lowers free atoms of Tl, Pb, Bi and Po, the cohesive energy is too high.", "The states at the Fermi level are averaged over about 0.1 eV.", "A label such as La1 counts that element's sites, in the structure's order.", "The formation energy is relative to double hcp La, rhombohedral Bi and trigonal Te.", "Our list of phases has no other structure of this formula, so none was compared."], "structure": {"cell": {"a": 9.613, "c": 6.589}, "sites": [["La", "3f", 0.257, 0, 0], ["La", "3g", 0.743, 0, 0.5], ["La", "4h", "1/3", "2/3", 0.2516], ["Bi", "3f", 0.6159, 0, 0], ["Te", "3g", 0.3815, 0, 0.5]], "relaxed_in": "r²SCAN+rVV10", "before_relaxation": {"source": "a calculated one from the Alexandria database", "space_group": "P-62m", "cell": {"a": 9.63, "c": 6.642}, "sites": [["La", "3f", 0.2555, 0, 0], ["La", "3g", 0.7449, 0, 0.5], ["La", "4h", "1/3", "2/3", 0.2508], ["Bi", "3f", 0.6142, 0, 0], ["Te", "3g", 0.3832, 0, 0.5]]}}, "values": {"formation_energy_eV_per_atom": -1.18, "energy_above_hull_meV_per_atom": 35, "cohesive_energy_eV_per_atom": 4.77, "band_gap_eV": 0.0, "states_at_fermi_level_per_eV_per_atom": 0.69, "unenhanced_sommerfeld_coefficient_mJ_per_K2_per_mol_of_atoms": 1.62, "density_g_per_cm3": 7.55, "volume_Å3_per_atom": 32.95, "magnetic_order": "none", "formation_energy_with_spin_orbit_eV_per_atom": -1.168, "band_gap_with_spin_orbit_eV": 0.0, "states_at_fermi_level_with_spin_orbit_per_eV_per_atom": 0.69, "dimensions_of_bonding": 3, "is_polar": false, "nearest_neighbours_Å": {"La–Te": 3.24, "La–Bi": 3.26, "La–La": 3.27}, "neighbours": {"La1": "3 Bi (2 at 3.26 and 1 at 3.45 Å), 2 Te at 3.50 Å and 8 La (4 at 3.99 and 4 at 4.12 Å)", "La2": "3 Te (2 at 3.24 and 1 at 3.47 Å), 2 Bi at 3.51 Å and 8 La (4 at 3.98 and 4 at 4.12 Å)", "La3": "8 La (2 at 3.27 to 3.32 and 6 at 3.98 to 3.99 Å), 3 Te at 3.42 Å and 3 Bi at 3.42 Å", "Bi": "9 La at 3.26 to 3.51 Å", "Te": "9 La at 3.24 to 3.50 Å"}, "lowest_mixture_of_other_formulas": [{"formula": "La2Bi", "space_group": "I4/mmm", "share_of_atoms": 0.562, "formation_energy_eV_per_atom": -0.93, "structure_is_from": "the Materials Project"}, {"formula": "LaTe", "space_group": "Fm-3m", "share_of_atoms": 0.25, "formation_energy_eV_per_atom": -1.842, "structure_is_from": "the Materials Project"}, {"formula": "La2Te", "space_group": "I4/mmm", "share_of_atoms": 0.188, "formation_energy_eV_per_atom": -1.236, "structure_is_from": "Alexandria"}], "energy_above_that_mixture_meV_per_atom": 35}, "notes_on_the_results": {"notes": ["Through its 2 Te, La1 shares corners with 16 La (La–Te–La 70 to 140°). Through its 3 Te, La2 shares edges with 4 La, and corners with 16 La (La–Te–La 75 to 142°). Through its 3 Te, La3 shares a face with 1 La, edges with 3 La, and corners with 15 La (La–Te–La 70 to 142°). That count leaves out Bi.", "The relaxed crystal is itself among the listed phases, one from Alexandria.", "No lower state came from starting with parallel or opposed spins. The first, coarse run had moments, which died in the relaxation."], "on_the_method": {"known_error": "On compounds with a large volume per atom in our tests, it missed measured formation enthalpies by 0.06 eV per atom and volumes by 1.7% on average. Its competing phases and elements may have used any of our builds. Put on one zero, their energies agreed within 0.13 meV per atom in nine of ten, but about one magnetic run in fifty ended in another state."}}, "run_times": {"relaxation_and_ground_state": ["The learned potential PET-MAD, first guess at the structure, which DFT may not use (16 atoms): 14 s on 4 vCPUs (AMD EPYC).", "Our DFT code, r²SCAN+rVV10 single point, 2 runs (16 atoms): 27 s (96 k-points, light settings) and 88 s (36 k-points, spin-polarised) on 4 vCPUs (AMD EPYC).", "Our DFT code, r²SCAN+rVV10 single point, 9 runs: from 16 s (16 atoms, 96 k-points, spin-polarised, light settings) to 81 s (32 atoms, 48 k-points, spin-polarised, light settings) on 16 vCPUs (AMD EPYC), summing to 5.7 min.", "Our DFT code, r²SCAN+rVV10 relaxation, 3 runs (16 atoms): from 33 s (200 k-points, 4 steps) to 74 s (96 k-points, spin-polarised, 5 steps) on 16 vCPUs (AMD EPYC), summing to 2.7 min.", "Our DFT code, r²SCAN+rVV10 single point with band energies (16 atoms, 96 k-points, bands at 68 k-points): 37 s on 16 vCPUs (AMD EPYC).", "Our DFT code, r²SCAN+rVV10 single point with density of states (16 atoms, 45 k-points, 360-point k-mesh for the density of states): 22 s on 16 vCPUs (AMD EPYC).", "Our DFT code, r²SCAN+rVV10+SOC single point with density of states (16 atoms, 45 k-points, 360-point k-mesh for the density of states): 55 s on 16 vCPUs (AMD EPYC).", "Together these used 2.9 vCPU-hours."]}}